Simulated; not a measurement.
{"formula": "Li2MnBr4", "space_group": "Cmmm", "property": "Bader charges", "method": {"name": "r²SCAN+U (U = 1.7 eV on Mn), with Bader's analysis of the density", "program": "our DFT code", "known_error": "In our tests on over 100 crystals, our DFT code's and VASP's mean charges of an element differed by 0.01 e in the median, and by about 0.3 e at most, in perchlorates, where our DFT code's match a calculation with all the electrons."}, "notes": ["Sites are numbered by element in the order of the structure's list, and are given only where an element's atoms differ by 0.05 e or more.", "A Bader charge is not an oxidation state: in a salt it's usually smaller, and in an alloy it also counts how the atoms share the space.", "Our own script averages the atoms' charges, and gives any maximum of the density on a bond between two like atoms of a non-metal or metalloid to those atoms.", "The remaining notes are on the crystal's structure and ground state.", "In our tests on five chlorides and bromides, the gap in r²SCAN with a U was up to 1.5 eV too narrow.", "r²SCAN+U can choose the wrong magnetic order, or give one to a crystal that really has none."], "structure": {"cell": {"a": 7.798, "b": 11.061, "c": 3.885}, "sites": [["Li", "4e", 0.25, 0.25, 0], ["Mn", "2c", 0.5, 0, 0.5], ["Br", "4g", 0.259, 0, 0], ["Br", "4j", 0, 0.2563, 0.5]], "relaxed_in": "r²SCAN+U (U = 1.7 eV on Mn)", "starting_structure": "a calculated one from the Materials Project"}, "values": {"mean_charges_e": {"Li": 0.92, "Mn": 1.35, "Br": -0.8}, "charges_of_unlike_sites_e": {"Br1": -0.76, "Br2": -0.83}, "mean_basin_volumes_Å3": {"Li": 4.0, "Mn": 12.2, "Br": 36.7}}, "ground_state": {"method": "r²SCAN+U", "program": "our DFT code", "energy_above_hull_meV_per_atom": 3, "magnetic_order": "antiferromagnetic"}, "run_times": {"this_property": ["Our DFT code, r²SCAN+U single point with Bader charges (14 atoms, 120 k-points, spin-polarised): 18 s on 16 vCPUs (AMD EPYC)."]}}